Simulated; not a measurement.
{"formula": "SrSnSe2", "space_group": "Cm", "property": "electric field gradients and quadrupole couplings", "method": {"name": "r²SCAN+rVV10", "program": "dft", "known_error": "In our tests on 74 crystals, 83 quadrupole couplings of various elements lay typically 10% from the measured ones, and within 25% four times in five, though small ones can be far off."}, "notes": ["The gradients are for atoms at rest. Vzz is the tensor's principal value of largest size. A coupling is the size of eQVzz/h, for the isotope's tabulated quadrupole moment Q (Stone, IAEA, INDC(NDS)-0833, 2021). A site's number counts its element's sites in the structure's order.", "Spin–orbit coupling is left out, which can move the gradients at and beside Sn. In our tests it moved some heavy elements' by next to nothing, and Bi's in Bi₂Se₃ by over half."], "caution": "Some of these results are doubtful; see the notes after them.", "structure": {"cell": {"a": 6.189, "b": 6.137, "c": 6.192, "beta": 89.62}, "sites": [["Sr", "2a", 0, 0, 0], ["Sn", "2a", 0.4827, 0, 0.5201], ["Se", "2a", 0.0305, 0, 0.5023], ["Se", "2a", 0.4986, 0, 0.9703]], "relaxed_in": "r²SCAN+rVV10", "starting_structure": "a calculated one from the Alexandria database"}, "values": {"sites": {"Sr": {"Vzz_1e21_V_per_m2": -0.71, "asymmetry": 0.77, "Vzz_axis": "along b (towards a neighbouring Se)", "isotope": "87Sr", "quadrupole_coupling_size_MHz": 5.25, "highest_NQR_line_MHz": 0.832}, "Sn": {"Vzz_1e21_V_per_m2": 6.28, "asymmetry": 0.83}, "Se1": {"Vzz_1e21_V_per_m2": -18.3, "asymmetry": 0.11}, "Se2": {"Vzz_1e21_V_per_m2": 18.0, "asymmetry": 0.03}}}, "ground_state": {"method": "r²SCAN+rVV10", "program": "dft", "energy_above_hull_meV_per_atom": 18, "magnetic_order": "none"}, "notes_on_the_results": {"notes": ["Where the asymmetry is near 1, Vzz's sign and axis say little.", "The remaining notes are on the crystal's structure and ground state.", "At its size, the gap in r²SCAN+rVV10 is typically 20 to 40% too narrow, by our tests, and can be under half the real one."]}, "run_times": {"this_property": ["r²SCAN+rVV10 single point with electric field gradients (4 atoms, 300 k-points): 13 s on 4 vCPUs (AMD EPYC)."]}}